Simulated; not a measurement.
{"title": "Ligand's swap with surface hydrogen, on Si(100)-(2×1), with one H on each dimer atom: ZrCl₄ swaps Cl for the hydrogen of Si–H", "sort": "ligand's swap with surface hydrogen", "process": "Steps of this sort occur in area-selective deposition. These molecules and this surface are one of many combinations that were calculated for comparison, and need not be a working process.", "equation": "Si–H* + ZrCl₄ → Si–Cl* + ZrHCl₃", "notation": "A star marks what is bound to the surface.", "surface": "Si(100)-(2×1), with one H on each dimer atom", "molecules": ["ZrCl₄, zirconium tetrachloride"], "series": [{"series": "on several surfaces: ZrCl₄ swaps Cl for the hydrogen of X–H", "what_changes": "the surface", "here": "Si(100)-(2×1), with one H on each dimer atom"}, {"series": "on Si(100)-(2×1), with one H on each dimer atom: MCl₄ swaps Cl for the hydrogen of Si–H", "what_changes": "the central atom M", "here": "Zr"}, {"series": "on Si(100)-(2×1), with one H on each dimer atom: ZrL₄ swaps L for the hydrogen of Si–H", "what_changes": "the ligand L", "here": "Cl"}], "method": {"slab": "The slab was cut from the bulk crystal, with 7 atomic layers and an H-capped back. The lowest 2 layers and their H are held. The cell has r²SCAN+rVV10's own lattice constants. This is the flat monohydride, whereas a wafer that was last cleaned in HF is rougher and richer in H. For this record DFT relaxed all but the 32 held atoms of the slab's 80 (Si₅₆H₂₄), in a periodic cell of 10.87 by 10.87 Å at 90° (1.18 nm²) that is 27.5 Å high. Any DFT that went into making the slab beforehand, as for its lattice constants, was done in our DFT code, another plane-wave PAW code.", "dft": "Plane-wave PAW DFT in VASP 6.6.1, with a cutoff of 500 eV, a 2×2 mesh of k-points shifted from Γ by 0.5 and 0.5 of a step, Gaussian smearing of 0.01 eV and a dipole correction. Each gas is one molecule in a box, at the same cutoff. The PAW datasets are VASP's Cl_h, H_GW, Si and Zr_sv_GW, whose projectors are applied in real space on slabs. Structures were converged on r²SCAN+rVV10's own forces, to 0.03 eV/Å unless a doubt says otherwise, by our optimiser, in which a learned potential only chooses the next point. Each energy is then a single point from a fresh start, with its total moment held at a whole number. Where a closed shell on a slab had orbitals that polarise easily, or a narrow gap, a start with opposed moments was tried too, and a triplet if that won, if the gap was narrow or, in r²SCAN+rVV10, if one atom had filled and empty levels close together. A molecule with a small gap was tried at other total moments. Other methods began from r²SCAN+rVV10's moments, and on a slab kept an open shell's total. The lowest state is given, and that search can miss a lower one. The values in HSE06-D3(BJ), rev-vdW-DF2 and RPBE are such single points on r²SCAN+rVV10's structures, and not those methods' own minima or saddles. RPBE has no dispersion term, so can put a state that dispersion binds, as it does a large adsorbed molecule, far too high. Short launches in RPBE start each run, seed its spins, and print the charges of r²SCAN+rVV10's orbitals, which they then hold still. Their energies and forces, of which VASP can warn, aren't used.", "search": "Paths were searched with the potential PET-MAD (PET-MAD-S 1.6, learned from r²SCAN without spin), with D3(BJ) added. From 2 choices of reacting atoms it relaxed 216 poses with the bonds half made, tried to climb from 28 of them to saddles, and drove the bonds from 20 other starts, and found 31 paths, repeats included. A second learned potential made 141 further searches for saddles and relaxed 200 poses of the adsorbed gas. The path that is given began as the second potential's proposal. 5 of the lowest paths were then tried in DFT. The record gives one that runs downhill from the gas if there is one, and otherwise the lowest, preferring those without side reactions. Each saddle has a negative curvature in DFT, and was followed down on both sides. A lower path, or another reaction altogether, may exist. Any barrier between the gas and the path's start wasn't searched for in DFT.", "clusters": "A value “on a cluster” is the slab's in HSE06-D3(BJ), plus the named method's less HSE06-D3(BJ)'s on H14Cl4Si9Zr, which is cut from each structure around the reacting atoms, with H on its 12 cut bonds. A gas is its own cluster. Those runs are PySCF's, all-electron and scalar-relativistic (X2C), with density fitting and no counterpoise correction. The functionals are in x2c-TZVPPall with added diffuse functions, and the VV10 and rVV10 terms are evaluated on densities that were converged without them. Whatever the cluster leaves out, such as most of a molecule's binding by dispersion, stays the hybrid's. As a test of the cut, the change from r²SCAN+rVV10 to HSE06-D3(BJ) in the barrier differs by 0.00 eV between cluster and slab, or 0% of that value. In six other cases, ωB97M-V's values on a cluster lay a mean 0.07 eV (6%) from its values on the whole slab in our DFT code, mostly binding more, and 0.19 eV (25%) for one adsorption.", "zero_point_terms": "They are harmonic, from the vibrations of 11 atoms at and around the reacting bonds, with all the others held. Each is for r²SCAN+rVV10's own states, and needn't suit a method whose value is between others. DFT's are from central differences of 0.03 Å, which soften the turning of an X–H, so that a free H₂'s or HF's reads up to about 200i cm⁻¹. "}, "known_errors": ["This sort of step hasn't been checked against measurements. Where 17 of our saddles' energies from the gas were set against experiments, mostly for small molecules on silicon and metals, r²SCAN+rVV10 was off by 0.38 eV on average (70% of their mean size), and too low in 16. On the same structures the error was 0.30 eV (55%) in rev-vdW-DF2, 0.28 eV (51%) in RPBE. These checks, and any counts of repeated searches, are from calculations in our DFT code, another code. On our DFT code's structures for 81 cases, VASP's barriers and energies differed from that code's by a mean 0.016 eV in r²SCAN+rVV10 (1.4% of their mean size), by 0.009 eV or less in HSE06-D3(BJ) and RPBE (under 1%), and by 0.031 eV in rev-vdW-DF2 (3%). In the 38 quickest of 64 cases that were repeated whole, r²SCAN+rVV10's values differed by a median 0.013 eV (1%). But three of those searches ended with another path or site, and had values up to fourfold, or 1.5 eV, apart.", "In 97 random steps of this kind, searched with one potential, a second search with twice the tries found a path more than 0.1 eV lower, or one with no barrier, in 16, where barriers averaged 0.9 eV. Three slower ones hadn't ended, and neither search can find a mechanism that wasn't among its routes.", "In our DFT code, a finer k-mesh moved barriers and reaction energies by under 0.01 eV on average (under 1%), and by 0.17 eV at most.", "Energies are electronic ones, extrapolated to no smearing, with no zero-point, thermal or entropy terms and no spin–orbit coupling. They hold for this slab and coverage, and the slab's size wasn't varied for this case."], "reacting_bonds": {"site_and_mechanism": "at a SiH bonded to three Si", "bonds_to_form": ["Si55–Cl83", "Zr81–H79"], "bonds_to_break": ["Si55–H79"], "bonds_free_to_break_or_stay": ["Zr81–Cl83"]}, "outcome": "One saddle was found on the path. The path's largest rise is from the path's start to the products apart.", "values": [{"quantity": "barrier", "definition": "The energy of the saddle less that of the path's start.", "eV": {"r²SCAN+rVV10": 1.14, "HSE06-D3(BJ)": 1.09, "rev-vdW-DF2": 1.06, "RPBE": 1.16, "ωB97M-V on a cluster": 1.18}, "agreement": "The slab's 3 methods with dispersion span 0.08 eV, or 7% of r²SCAN+rVV10's value.", "zero_point_term_to_add_eV": {"r²SCAN+rVV10": -0.02}}, {"quantity": "saddle's energy from the gas", "definition": "The energy of the saddle less that of the reactants apart. It's negative where the saddle lies below the gas's level.", "eV": {"r²SCAN+rVV10": 0.66, "HSE06-D3(BJ)": 0.41, "rev-vdW-DF2": 0.59, "RPBE": 1.56, "ωB97M-V on a cluster": 0.57}, "agreement": "The slab's 3 methods with dispersion agree on the sign, and span 0.25 eV, or 38% of r²SCAN+rVV10's value. RPBE, without dispersion, has the same sign as r²SCAN+rVV10.", "zero_point_term_to_add_eV": {"r²SCAN+rVV10": -0.01}}, {"quantity": "reverse barrier", "definition": "The energy of the saddle less that of the path's end.", "eV": {"r²SCAN+rVV10": 0.19, "HSE06-D3(BJ)": 0.23, "rev-vdW-DF2": 0.16, "RPBE": 0.12, "ωB97M-V on a cluster": 0.34}, "agreement": "The slab's 3 methods with dispersion span 0.07 eV, or 37% of r²SCAN+rVV10's value.", "zero_point_term_to_add_eV": {"r²SCAN+rVV10": -0.01}}, {"quantity": "largest rise", "definition": "Each method's own largest rise from one state to a later one, between the reactants and the products, among the states that it calculated. In r²SCAN+rVV10 it's from the path's start to the products apart.", "eV": {"r²SCAN+rVV10": 1.71, "HSE06-D3(BJ)": 1.81, "rev-vdW-DF2": 1.63, "RPBE": 1.56, "ωB97M-V on a cluster": 1.71}, "agreement": "The slab's 3 methods with dispersion span 0.18 eV, or 11% of r²SCAN+rVV10's value.", "zero_point_term_to_add_eV": {"r²SCAN+rVV10": -0.06}}, {"quantity": "adsorption energy", "definition": "The energy of the path's start less that of the reactants apart. It's negative where the gas binds, before it reacts. Only places near the reacting sites were searched.", "eV": {"r²SCAN+rVV10": -0.47, "HSE06-D3(BJ)": -0.68, "rev-vdW-DF2": -0.47, "RPBE": 0.41, "ωB97M-V on a cluster": -0.62}, "agreement": "The slab's 3 methods with dispersion agree on the sign, and span 0.21 eV, or 45% of r²SCAN+rVV10's value. RPBE, without dispersion, has the opposite sign to r²SCAN+rVV10.", "zero_point_term_to_add_eV": {"r²SCAN+rVV10": 0.01}}, {"quantity": "reaction energy", "definition": "The energy of the products apart less that of the reactants apart. It's negative where the step releases energy. The surface after was relaxed from this path's end, and may not be in its lowest form.", "eV": {"r²SCAN+rVV10": 1.24, "HSE06-D3(BJ)": 1.13, "rev-vdW-DF2": 1.16, "RPBE": 1.23, "ωB97M-V on a cluster": 1.09}, "agreement": "The slab's 3 methods with dispersion agree on the sign, and span 0.11 eV, or 9% of r²SCAN+rVV10's value. RPBE, without dispersion, has the same sign as r²SCAN+rVV10.", "zero_point_term_to_add_eV": {"r²SCAN+rVV10": -0.05}}, {"quantity": "reaction energy before anything leaves", "definition": "The energy of the path's end less that of the reactants apart.", "eV": {"r²SCAN+rVV10": 0.47, "HSE06-D3(BJ)": 0.18, "rev-vdW-DF2": 0.43, "RPBE": 1.44, "ωB97M-V on a cluster": 0.22}, "agreement": "The slab's 3 methods with dispersion agree on the sign, and span 0.29 eV, or 62% of r²SCAN+rVV10's value. RPBE, without dispersion, has the same sign as r²SCAN+rVV10.", "zero_point_term_to_add_eV": {"r²SCAN+rVV10": -0.01}}, {"quantity": "desorption energy of what leaves", "definition": "The energy of the products apart less that of the path's end. It includes the surface's relaxation afterwards, and no barrier to it was searched for.", "eV": {"r²SCAN+rVV10": 0.76, "HSE06-D3(BJ)": 0.95, "rev-vdW-DF2": 0.73, "RPBE": -0.21, "ωB97M-V on a cluster": 0.87}, "agreement": "The slab's 3 methods with dispersion agree on the sign, and span 0.22 eV, or 29% of r²SCAN+rVV10's value. RPBE, without dispersion, has the opposite sign to r²SCAN+rVV10.", "zero_point_term_to_add_eV": {"r²SCAN+rVV10": -0.04}}], "rate_constants": {"about": "log₁₀ of rates in s⁻¹ over one saddle at one site, by harmonic transition-state theory. Each takes its method's energies, and r²SCAN+rVV10's quantum vibrations of the atoms that the zero-point terms cover, with those under 50 cm⁻¹ raised to that. The spread is that of the methods with dispersion. It isn't the whole error, since tunnelling, other paths, anharmonic motion and the other atoms' entropy are left out. None is given where a barrier is too low for the theory, or from a molecule that the method binds by under 3kT. They haven't been checked against measurements, and aren't rates of growth or etching.", "tables": [{"of": "From the gas over the saddle. It's for a free site and an ideal gas at 1 Torr, and holds while adsorbed molecules mostly desorb again. None is given where they would mostly fill the site. The products lie above this saddle, so the whole step can be far slower.", "rates": [{"celsius": 100, "log10_per_second": {"r²SCAN+rVV10": -8.8, "HSE06-D3(BJ)": -5.4, "rev-vdW-DF2": -7.9, "RPBE": -21.0, "ωB97M-V on a cluster": -7.5}, "spread_in_decades": 3.4}, {"celsius": 200, "log10_per_second": {"r²SCAN+rVV10": -6.8, "HSE06-D3(BJ)": -4.1, "rev-vdW-DF2": -6.0, "RPBE": -16.4, "ωB97M-V on a cluster": -5.8}, "spread_in_decades": 2.7}, {"celsius": 300, "log10_per_second": {"r²SCAN+rVV10": -5.5, "HSE06-D3(BJ)": -3.2, "rev-vdW-DF2": -4.8, "RPBE": -13.4, "ωB97M-V on a cluster": -4.6}, "spread_in_decades": 2.3}, {"celsius": 400, "log10_per_second": {"r²SCAN+rVV10": -4.5, "HSE06-D3(BJ)": -2.6, "rev-vdW-DF2": -4.0, "RPBE": -11.2, "ωB97M-V on a cluster": -3.8}, "spread_in_decades": 1.9}]}, {"of": "From the path's start over the saddle. The molecule can desorb instead, so this doesn't rank gases by how readily they react. The products lie above this saddle, so the whole step can be far slower.", "rates": [{"celsius": 100, "log10_per_second": {"r²SCAN+rVV10": -3.1, "HSE06-D3(BJ)": -2.4, "rev-vdW-DF2": -2.0, "RPBE": null, "ωB97M-V on a cluster": -3.7}, "spread_in_decades": 1.7}, {"celsius": 200, "log10_per_second": {"r²SCAN+rVV10": 0.1, "HSE06-D3(BJ)": 0.7, "rev-vdW-DF2": 0.9, "RPBE": null, "ωB97M-V on a cluster": -0.4}, "spread_in_decades": 1.3}, {"celsius": 300, "log10_per_second": {"r²SCAN+rVV10": 2.2, "HSE06-D3(BJ)": 2.6, "rev-vdW-DF2": 2.8, "RPBE": null, "ωB97M-V on a cluster": 1.8}, "spread_in_decades": 1.0}, {"celsius": 400, "log10_per_second": {"r²SCAN+rVV10": 3.6, "HSE06-D3(BJ)": 4.0, "rev-vdW-DF2": 4.2, "RPBE": null, "ωB97M-V on a cluster": 3.3}, "spread_in_decades": 0.9}]}, {"of": "Backwards from the path's end over the saddle. The molecule can desorb instead, so this doesn't rank gases by how readily they react.", "rates": [{"celsius": 100, "log10_per_second": {"r²SCAN+rVV10": 9.8, "HSE06-D3(BJ)": 9.3, "rev-vdW-DF2": 10.2, "RPBE": null, "ωB97M-V on a cluster": 7.7}, "spread_in_decades": 2.5}, {"celsius": 200, "log10_per_second": {"r²SCAN+rVV10": 10.3, "HSE06-D3(BJ)": 9.9, "rev-vdW-DF2": 10.6, "RPBE": null, "ωB97M-V on a cluster": 8.7}, "spread_in_decades": 1.9}, {"celsius": 300, "log10_per_second": {"r²SCAN+rVV10": 10.7, "HSE06-D3(BJ)": 10.4, "rev-vdW-DF2": 10.9, "RPBE": null, "ωB97M-V on a cluster": 9.3}, "spread_in_decades": 1.6}, {"celsius": 400, "log10_per_second": {"r²SCAN+rVV10": 10.9, "HSE06-D3(BJ)": 10.6, "rev-vdW-DF2": 11.1, "RPBE": null, "ωB97M-V on a cluster": 9.8}, "spread_in_decades": 1.3}]}]}, "notes": ["A separate search over sites and conformers found no product of this equation alone that lies more than 0.05 eV below this path's.", "HSE06-D3(BJ)'s exact exchange is on VASP's coarser grid (PRECFOCK = Fast). "], "states": {"about": "All of these are r²SCAN+rVV10's, unless a key names another method. An atom's number is its place in the cell, and a bonded neighbour is any atom within about 1.3 times the sum of the covalent radii, which at a saddle can be a mere contact. Energies count from the surface before the step, with any arriving gas far away. An imaginary wavenumber is from DFT's curvature along a direction that the optimiser's model gave, so its size is roughly a lower limit. Stiff vibrations are the harmonic ones above 1300 cm⁻¹, of the atoms around the reacting bonds alone. A slab's gap and edges are those of the whole thin slab at its k-points, surface states and underside included, so they aren't the material's own. Those points omit Γ, so they can overstate even the slab's gap, and serve only to compare states. Where a molecule has no bound empty level, its LUMO is a state of its box. The dipole is the whole cell's, and is positive where its positive end is on top. Bader's charges are left out where their basins were doubtful, and on a slab with covalent bonds between like atoms, where their signs can mislead. Hirshfeld's are on another scale, and are usually several times smaller. ", "in_order": [{"state": "the surface before the step", "is": "a minimum", "lengths_Å": {"Si55–H79": 1.49}, "stiff_vibrations_per_cm": [2153, 2159], "bonded_neighbours_Å": {"Si55": "H79 1.49, Si47 2.35, Si42 2.36, Si54 2.41", "H79": "Si55 1.49"}, "hirshfeld_charges_e": {"Si55": 0.07, "H79": -0.07}, "gap_eV": {"r²SCAN+rVV10": 1.69, "HSE06-D3(BJ)": 2.12}, "band_edges_from_the_vacuum_eV": {"r²SCAN+rVV10": {"highest_filled": -5.25, "lowest_empty": -3.56}, "HSE06-D3(BJ)": {"highest_filled": -5.5, "lowest_empty": -3.38}}, "dipole_e_Å": 0.04}, {"state": "the arriving gas", "is": "a molecule of ZrCl₄", "lengths_Å": {"Zr81–Cl83": 2.32}, "bonded_neighbours_Å": {"Zr81": "Cl84 2.32, Cl83 2.32, Cl82 2.32, Cl85 2.32", "Cl83": "Zr81 2.32"}, "homo_lumo_gap_eV": {"r²SCAN+rVV10": 5.3, "HSE06-D3(BJ)": 6.2}}, {"state": "the path's start", "is": "a minimum", "energy_eV": -0.47, "lengths_Å": {"Si55–Cl83": 3.89, "Zr81–H79": 2.35, "Si55–H79": 1.51, "Zr81–Cl83": 2.34}, "stiff_vibrations_per_cm": [2075, 2177], "bonded_neighbours_Å": {"Si55": "H79 1.51, Si42 2.35, Si47 2.35, Si54 2.40", "H79": "Si55 1.51, Zr81 2.35", "Zr81": "Cl84 2.32, Cl85 2.34, Cl82 2.34, Cl83 2.34, H79 2.35", "Cl83": "Zr81 2.34"}, "hirshfeld_charges_e": {"Si55": 0.07, "H79": -0.12, "Cl83": -0.17}, "gap_eV": {"r²SCAN+rVV10": 1.68, "HSE06-D3(BJ)": 2.11}, "dipole_e_Å": -0.22}, {"state": "the saddle", "is": "a saddle", "energy_eV": 0.66, "lengths_Å": {"Si55–Cl83": 2.25, "Zr81–H79": 1.91, "Si55–H79": 1.93, "Zr81–Cl83": 2.63}, "angles_deg": {"H79–Si55–Cl83": 75, "Zr81–Cl83–Si55": 84, "Si55–H79–Zr81": 117, "Cl83–Zr81–H79": 66}, "stiff_vibrations_per_cm": [1464, 2156], "bonded_neighbours_Å": {"Si55": "Cl83 2.25, Si47 2.35, Si42 2.39, Si54 2.43", "H79": "Zr81 1.91", "Zr81": "H79 1.91, Cl84 2.33, Cl85 2.34, Cl82 2.35, Cl83 2.63", "Cl83": "Si55 2.25, Zr81 2.63"}, "hirshfeld_charges_e": {"Si55": 0.08, "H79": -0.17, "Cl83": -0.06}, "gap_eV": {"r²SCAN+rVV10": 1.67, "HSE06-D3(BJ)": 2.1}, "dipole_e_Å": -0.34}, {"state": "the path's end", "is": "a minimum", "energy_eV": 0.47, "lengths_Å": {"Si55–Cl83": 2.14, "Zr81–H79": 1.88, "Si55–H79": 2.76, "Zr81–Cl83": 2.83}, "stiff_vibrations_per_cm": [1547, 2078], "bonded_neighbours_Å": {"Si55": "Cl83 2.14, Si42 2.34, Si47 2.35, Si54 2.40", "H79": "Zr81 1.88", "Zr81": "H79 1.88, H78 2.30, Cl84 2.33, Cl85 2.34, Cl82 2.38, Cl83 2.83, Si54 3.29", "Cl83": "Si55 2.14, Zr81 2.83"}, "hirshfeld_charges_e": {"Si55": 0.1, "H79": -0.2, "Cl83": -0.05}, "gap_eV": {"r²SCAN+rVV10": 1.68, "HSE06-D3(BJ)": 2.11}, "dipole_e_Å": -0.52, "other_bonds_since_the_reactants": "Si54–Zr81 and H78–Zr81 formed"}, {"state": "the surface after the step", "is": "a minimum", "lengths_Å": {"Si55–Cl83": 2.08}, "stiff_vibrations_per_cm": [2163], "bonded_neighbours_Å": {"Si55": "Cl83 2.08, Si42 2.35, Si47 2.35, Si54 2.41", "Cl83": "Si55 2.08"}, "hirshfeld_charges_e": {"Si55": 0.1, "Cl83": -0.12}, "gap_eV": {"r²SCAN+rVV10": 1.67, "HSE06-D3(BJ)": 2.1}, "band_edges_from_the_vacuum_eV": {"r²SCAN+rVV10": {"highest_filled": -5.46, "lowest_empty": -3.78}, "HSE06-D3(BJ)": {"highest_filled": -5.72, "lowest_empty": -3.61}}, "dipole_e_Å": -0.09}, {"state": "the leaving gas", "is": "a molecule of ZrHCl₃", "lengths_Å": {"Zr81–H79": 1.83}, "stiff_vibrations_per_cm": [1721], "bonded_neighbours_Å": {"H79": "Zr81 1.83", "Zr81": "H79 1.83, Cl85 2.32, Cl84 2.32, Cl82 2.32"}, "homo_lumo_gap_eV": {"r²SCAN+rVV10": 4.67, "HSE06-D3(BJ)": 5.65}}]}, "structures": {"about": "Positions in Å of the reacting groups and the atoms that hold them, with the vacuum along +z. The slab is periodic in its plane, so two bonded atoms may be printed a cell apart. The minima and saddles are r²SCAN+rVV10's.", "the path's start": "Si42 6.86 9.42 13.74; Si47 9.60 12.17 13.71; Si54 10.40 8.64 14.93; Si55 8.69 10.33 14.88; H78 10.79 8.29 16.32; H79 8.35 10.74 16.30; Zr81 7.39 10.45 18.41; Cl82 8.24 8.29 18.07; Cl83 5.54 10.96 17.06; Cl84 6.44 10.31 20.53; Cl85 8.97 12.15 18.64", "the saddle": "Si42 6.89 9.44 13.70; Si47 9.61 12.20 13.71; Si54 10.34 8.61 14.93; Si55 8.70 10.40 14.92; H78 10.70 8.27 16.33; H79 9.91 10.96 16.31; Zr81 9.44 10.51 18.11; Cl82 8.52 8.41 18.63; Cl83 7.37 11.09 16.60; Cl84 8.84 12.22 19.57; Cl85 11.73 10.27 18.52", "the path's end": "Si42 6.83 9.42 13.70; Si47 9.61 12.18 13.71; Si54 10.37 8.66 14.87; Si55 8.66 10.35 14.83; H78 10.68 8.20 16.27; H79 10.88 10.59 16.46; Zr81 10.36 9.66 18.01; Cl82 8.82 7.89 18.36; Cl83 8.10 10.88 16.83; Cl84 10.17 11.32 19.65; Cl85 12.50 8.78 18.39"}, "run_times": ["search for the step's paths with the learned potential PET-MAD and D3(BJ) (85 atoms): 1,515 s on 16 vCPUs (AMD EPYC).", "first guesses at the step's saddles with the learned potential PET-MAD and D3(BJ) (85 atoms): 201 s on 16 vCPUs (AMD EPYC).", "searches for saddles and their ends with a learned potential, and not DFT, 3 runs (85 atoms): 8 to 75 s each on one shared H100.", "relaxations with a learned potential, and not DFT, 2 runs (80 to 85 atoms): 11 to 17 s each on one shared H100.", "checks of the proposed structures with the learned potential PET-MAD and D3(BJ), 2 runs (85 atoms): 56 to 112 s each on 8 vCPUs (AMD EPYC).", "search for the lowest product with the learned potential PET-MAD and D3(BJ) (85 atoms): 117 s on 16 vCPUs (AMD EPYC).", "single points of a molecule or a capped cluster in HSE06-D3(BJ), ωB97M-V, r²SCAN+rVV10, in a triple-zeta basis, in PySCF, 3 runs (5 to 23 atoms): 48 to 197 s each on 8 vCPUs (AMD EPYC).", "single points of a molecule or a capped cluster in HSE06-D3(BJ), ωB97M-V, r²SCAN+rVV10, in a triple-zeta basis, in PySCF, 4 runs (23 to 28 atoms): 425 to 678 s each on 16 vCPUs (AMD EPYC)."]}